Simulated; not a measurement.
{"formula": "K3NaCr2O8", "space_group": "P-3m1", "property": "orbital make-up of the electronic states", "method": {"name": "r²SCAN, with Löwdin's projections of the states", "program": "our DFT code", "known_error": "In our tests on 61 crystals, our DFT code and VASP agreed within 0.05 eV on a centre and 1 point on a share nine times in ten, but another choice of orbitals often changes a share by 10 to 60% of itself, and typically moves a centre by 0.1 eV, or by 0.3 for an early metal's d and 0.7 for a metal's p."}, "notes": ["Our DFT code projects the states on free atoms' orbitals, made orthogonal by Löwdin's method, and our own script averages over energy, so counts and shares are approximate.", "A shell's centre is the mean energy of the middle 80% of its filled states, over all its element's atoms, and its marks are the means around their 10% and 90% points. Its count includes its share of the bonds, so a formally empty shell has one too.", "What a shell has below the lowest energy that is counted, as in the 2s bands of N, O and F, is left out, so its count can be short.", "Energies are from the valence-band top, and states are counted down to −12 eV, or −17 for K 3p. A shell may have gaps between its marks, so its centre is a mean and needn't be a level. Weight in a distant band can pull a mark far out, and the centre too.", "The shares of the highest filled and the lowest empty state are means over any states that are degenerate with them. Those within 0.3 eV can differ, since a flatter band nearby can outweigh that state.", "The rest of the states lies in shells that aren't named, such as most elements' outer s, or in no orbital, as between the atoms. Most metals' empty p shells aren't projected on, so their neighbours' counts and shares take in part of that weight.", "The remaining notes are on the crystal's structure and ground state.", "In a chromate or an alkali metal's vanadate, the gap in r²SCAN can be too wide, as four were by 15 to 23% in our tests."], "structure": {"cell": {"a": 5.814, "c": 7.478}, "sites": [["K", "1a", 0, 0, 0], ["K", "2d", "1/3", "2/3", 0.3386], ["Na", "1b", 0, 0, 0.5], ["Cr", "2d", "1/3", "2/3", 0.7762], ["O", "2d", "1/3", "2/3", 0.9928], ["O", "6i", 0.1802, 0.8198, 0.6983]], "relaxed_in": "r²SCAN", "starting_structure": "a measured one from the Crystallography Open Database"}, "values": {"filled_shells": {"K 3p": {"electrons_per_atom": 6.0, "centre_eV": -11.06, "lower_mark_eV": -11.2, "upper_mark_eV": -10.9}, "Cr 3d": {"electrons_per_atom": 3.9, "centre_eV": -3.31, "lower_mark_eV": -3.6, "upper_mark_eV": -3.1}, "O 2p": {"electrons_per_atom": 4.8, "centre_eV": -1.69, "lower_mark_eV": -3.4, "upper_mark_eV": -0.2}}, "shares_within_0.3_eV_of_the_valence_band_top_percent": {"O 2p": 99, "the rest": 1}, "shares_within_0.3_eV_of_the_conduction_band_bottom_percent": {"Cr 3d": 53, "O 2p": 40, "the rest": 8}, "shares_of_the_highest_filled_state_percent": {"O 2p": 99, "the rest": 1}, "shares_of_the_lowest_empty_state_percent": {"Cr 3d": 52, "O 2p": 36, "the rest": 11}}, "ground_state": {"method": "r²SCAN", "program": "our DFT code", "energy_above_hull_meV_per_atom": 0, "magnetic_order": "none"}, "notes_on_the_results": {"notes": ["The highest energy at which K 3p holds most of the states is −10.86 eV, and the next band begins 7.05 eV above that."]}, "run_times": {"this_property": ["Our DFT code, r²SCAN single point with density of states (14 atoms, 100 k-points, 968-point k-mesh for the density of states): 10 s on 16 vCPUs (AMD EPYC)."]}}